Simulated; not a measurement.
{"formula": "AgGaS2", "space_group": "I-42d", "property": "sound speeds, the Debye temperature, and rough estimates of the thermal conductivity", "method": {"name": "Christoffel's equation for sound, starting from the crystal as relaxed in PBE+D3", "program": "dft", "run_in": "PBE+D3", "by_quantity": ["Debye temperature, longitudinal speed of sound, transverse speed of sound: PBE+D3, from the elastic constants"], "in_general": "The elastic constants, from strained cells in the ground state's own method, give the speeds and the Debye temperature. Cahill's model gives the conductivity of a glass, and Slack's formula a rough one for the crystal, with no scattering calculated and the anharmonicity guessed from Poisson's ratio. In our test on 51 measured crystals, with r²SCAN's elastic constants, Slack's was typically off by a factor of 2.6, either way. The ground state's own program gives the stresses. Our own scripts fit the elastic constants to them, and apply the published formulas."}, "structure": {"cell": {"a": 5.712, "c": 10.428}, "sites": [["Ag", "4a", 0, 0, 0], ["Ga", "4b", 0, 0, 0.5], ["S", "8d", 0.2845, 0.25, 0.125]], "relaxed_in": "PBE+D3", "starting_structure": "a measured one from the Crystallography Open Database"}, "values": {"longitudinal_sound_speed_of_a_polycrystal_in_km/s": 4.44, "shear_sound_speed_of_a_polycrystal_in_km/s": 1.99, "Debye_mean_of_the_sound_speeds_in_km/s": 2.23, "highest_sound_speed_in_any_direction_in_km/s": 4.76, "lowest_sound_speed_in_any_direction_in_km/s": 1.58, "acoustic_impedance_of_a_polycrystal_in_MRayl": 20.9, "Debye_temperature_from_the_elastic_constants_in_K": 239, "least_lattice_thermal_conductivity_at_300_K_by_Cahill's_model_in_W/(m_K)": 0.57, "lattice_thermal_conductivity_at_300_K_by_Slack's_formula_in_W/(m_K)": 1.0}, "notes_on_the_results": {"notes": ["Sound, from the elastic constants by the DFT code's PBE+D3: in a polycrystal 4.44 km/s lengthwise and 1.99 in shear, from a bulk modulus of 67.9 GPa, a shear modulus of 18.8 GPa and a density of 4.72 g/cm³. Its acoustic impedance is 20.9 MRayl.", "The three waves' speeds in km/s are 4.32, 2.62 and 2.14 along a; 4.06, 2.14 and 2.14 along c. Over all directions they range from 1.58 to 4.76.", "Debye temperature: 239 K, from a mean speed of 2.23 km/s, which is over the single crystal's directions and weights the slowest waves most.", "Cahill's model gives 0.57 W/(m K) at 300 K for the conductivity that its lattice would have as a glass, which is roughly the least that it could have.", "Slack's formula gives 1 W/(m K) at 300 K, for 8 atoms in the primitive cell and a Grüneisen parameter of 2.34, which is only guessed from Poisson's ratio, 0.37. No scattering of phonons was calculated."]}, "run_times": {"this_calculation": ["PBE+D3 relaxation in a fixed cell for the elastic constants, 5 runs (8 atoms, 5×5×5 k-mesh): from 7 s (1 step) to 34 s (7 steps) on 4 vCPUs (AMD EPYC), summing to 1.8 min."]}}